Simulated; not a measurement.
{"formula": "Hf2RuSi2", "space_group": "C2/m", "property": "orbital make-up of the electronic states", "method": {"name": "r²SCAN, with Löwdin's projections of the states", "program": "our DFT code", "known_error": "In our tests on 61 crystals, our DFT code and VASP agreed within 0.05 eV on a centre and 1 point on a share nine times in ten, but another choice of orbitals often changes a share by 10 to 60% of itself, and typically moves a centre by 0.1 eV, or by 0.3 for an early metal's d and 0.7 for a metal's p."}, "notes": ["Our DFT code projects the states on free atoms' orbitals, made orthogonal by Löwdin's method, and our own script averages over energy, so counts and shares are approximate.", "A shell's centre is the mean energy of the middle 80% of its filled states, over all its element's atoms, and its marks are the means around their 10% and 90% points. Its count includes its share of the bonds, so a formally empty shell has one too.", "Energies are from the Fermi level, and states are counted down to −12 eV, or −17 for Hf 5d and Si 3p. A shell may have gaps between its marks, so its centre is a mean and needn't be a level. Weight in a distant band can pull a mark far out, and the centre too.", "Densities of states are of both spins, and are converged to about 5%, except beside narrow peaks and in dips. Those at the Fermi level are averaged over about 0.1 eV, so beside a steep edge they take in its tail.", "The rest of the states lies in shells that aren't named, such as most elements' outer s, or in no orbital, as between the atoms. Most metals' empty p shells aren't projected on, so their neighbours' counts and shares take in part of that weight.", "These states are calculated without spin–orbit coupling, which would split Hf 5d."], "caution": "The crystal's structure or ground state is in some doubt; see the notes after the results.", "structure": {"cell": {"a": 9.917, "b": 3.994, "c": 9.423, "beta": 118.28}, "sites": [["Hf", "4i", 0.0059, 0, 0.1801], ["Hf", "4i", 0.1849, 0, 0.5987], ["Ru", "4i", 0.2757, 0, 0.1272], ["Si", "4i", 0.3597, 0, 0.9272], ["Si", "4i", 0.482, 0, 0.621]], "relaxed_in": "r²SCAN", "starting_structure": "a calculated one from the Alexandria database"}, "values": {"filled_shells": {"Hf 5d": {"electrons_per_atom": 3.1, "centre_eV": -2.56, "lower_mark_eV": -6.9, "upper_mark_eV": -0.5}, "Ru 4d": {"electrons_per_atom": 7.5, "centre_eV": -3.06, "lower_mark_eV": -5.6, "upper_mark_eV": -1.1}, "Si 3p": {"electrons_per_atom": 2.9, "centre_eV": -3.88, "lower_mark_eV": -6.9, "upper_mark_eV": -1.4}}, "states_at_the_fermi_level_per_eV_per_atom": 0.35, "mean_states_per_eV_per_atom_in_ranges_from_the_fermi_level": {"−1.5 to 0 eV": 0.55, "−0.3 to 0 eV": 0.35, "0 to 0.3 eV": 0.5, "0 to 1.5 eV": 0.43}, "shares_at_the_fermi_level_percent": {"Hf 5d": 54, "Ru 4d": 26, "Si 3p": 12, "the rest": 7}, "states_at_the_fermi_level_per_eV_per_atom_of_its_element": {"Hf 5d": 0.48, "Ru 4d": 0.46, "Si 3p": 0.11}}, "ground_state": {"method": "r²SCAN", "program": "our DFT code", "energy_above_hull_meV_per_atom": 30, "magnetic_order": "none"}, "notes_on_the_results": {"notes": ["Within 1.5 eV of the Fermi level the density of states, per eV and atom and averaged over about 0.1 eV, is highest (0.80) at the lower end of that range. Within 1.5 eV of the Fermi level it is lowest (0.22) at +0.95 eV.", "The remaining notes are on the crystal's structure and ground state.", "Another structure of this formula, one from OQMD in space group P4/mbm, lies 15 meV per atom below the crystal."]}, "run_times": {"this_property": ["Our DFT code, r²SCAN single point with density of states (10 atoms, 10×10×10 k-mesh, 18×18×18 k-mesh for the density of states): 4.1 min on 16 vCPUs (Intel Xeon)."]}}